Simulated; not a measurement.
{"formula": "BaCuMnTe3", "space_group": "Cmcm", "property": "band gap", "method": {"name": "HSE06, without phonons or spin–orbit coupling", "program": "dft", "known_error": "In our tests HSE06 left no gap in two magnets that are measured to have one of about 1 eV or more."}, "notes": ["The calculation keeps the crystal's symmetry, so it could miss a gap that needs orbitals or charges to order, or atoms to pair.", "The remaining notes are on the crystal's structure and ground state.", "r²SCAN+rVV10 can give a metal moments that are too large, or that the real one lacks, and can choose the wrong order."], "values": {"band_gap_eV": 0.0}, "structure": {"cell": {"a": 4.327, "b": 14.076, "c": 10.937}, "sites": [["Ba", "4c", 0, 0.2447, 0.25], ["Cu", "4c", 0, 0.5424, 0.25], ["Mn", "4a", 0, 0, 0], ["Te", "4c", 0, 0.9415, 0.25], ["Te", "8f", 0, 0.3669, 0.5421]], "relaxed_in": "r²SCAN+rVV10", "starting_structure": "a calculated one from the Alexandria database"}, "ground_state": {"method": "r²SCAN+rVV10", "program": "dft", "energy_above_hull_meV_per_atom": 55, "band_gap_eV": 0.0, "band_gap_with_spin_orbit_eV": 0.0, "magnetic_order": "ferromagnetic"}, "notes_on_the_results": {"notes": ["It isn't counted as a half-metal in HSE06: the minority spin has a gap of 1.30 eV, but the Fermi level lies at or beyond its lower edge."]}, "run_times": {"this_property": ["HSE06 single point with band energies (12 atoms, 81 k-points, bands at 9 k-points, spin-polarised): 1.9 min on 16 vCPUs (AMD EPYC).", "HSE06 single point with band energies (12 atoms, 81 k-points, bands at 9 k-points, spin-polarised): 82 s on 32 vCPUs (AMD EPYC).", "PBEsol+U single point, 2 runs (12 atoms, 10 k-points, spin-polarised): 9 to 10 s each on 4 vCPUs (AMD EPYC).", "PBEsol+U search for the lowest filling of the orbitals (12 atoms, 10 k-points, spin-polarised, light settings): 11 s on 4 vCPUs (AMD EPYC).", "Together these used 76 vCPU-minutes."]}}